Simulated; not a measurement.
{"formula": "CuTe", "space_group": "Pmmn", "property": "the elastic constants, and the bulk, shear and Young's moduli, in a hybrid", "method": {"name": "small strains in a hybrid, starting from the crystal as relaxed in r²SCAN0", "program": "dft", "run_in": "r²SCAN0", "as_run": ["The DFT code strained the relaxed crystal in r²SCAN0. Its stresses are corrected for a coarse k-mesh by runs of r²SCAN. r²SCAN has next to no gap there, so a second coarse mesh checks that correction. With unscreened exchange a metal's shear constants may be further off."], "by_quantity": ["bulk modulus: r²SCAN0, Hill's mean"], "in_general": "The crystal is strained slightly along each independent direction, in the hybrid that relaxed it and its own magnetic order. Each cell's atoms are relaxed on a coarse k-mesh, and r²SCAN's change of stress on a fine one corrects for that, except in a magnetic or correlated insulator, or where a strain nearly closes r²SCAN's gap. The moduli are Hill's means at 0 K. The DFT code relaxes the crystal and each strained cell's atoms, and gives the stresses. Our own scripts combine them and fit the constants.", "caveats": ["Those differ slightly, which adds to the error of any difference between the runs, and can by itself fail a check."]}, "notes": ["The DFT code strained the relaxed crystal in r²SCAN0. Its stresses are corrected for a coarse k-mesh by runs of r²SCAN. r²SCAN has next to no gap there, so a second coarse mesh checks that correction. With unscreened exchange a metal's shear constants may be further off."], "caution": "Some of these results are doubtful; see the notes after them.", "structure": {"origin_choice": 2, "cell": {"a": 3.087, "b": 4.121, "c": 7.381}, "sites": [["Cu", "2a", 0.25, 0.25, 0.0453], ["Te", "2b", 0.25, 0.75, 0.2619]], "relaxed_in": "r²SCAN0", "starting_structure": "a measured one from the Crystallography Open Database"}, "values": {"bulk_modulus_in_GPa": 25, "shear_modulus_in_GPa": 18, "Young's_modulus_in_GPa": 44}, "notes_on_the_results": {"notes": ["Elastic constants in GPa (atoms relaxed under strains of about 2%, x along a and y in the plane of a and b): C₁₁ = 137, C₁₂ = 4.4, C₁₃ = −0.5, C₂₂ = 101, C₂₃ = 10.5, C₃₃ = 21.4, C₄₄ = 10.2, C₅₅ = 7.0, C₆₆ = 20.2.", "A polycrystal, by Hill's mean: bulk modulus 24.9 GPa, shear modulus 18.4 GPa, Young's modulus 44.2 GPa, Poisson's ratio 0.20. The crystal is so anisotropic that the mean is only a rough guide, since Reuss's and Voigt's bounds put the bulk modulus between 17.6 and 32.1 GPa and the shear modulus between 12.9 and 23.8 GPa.", "With 490 k-points on the coarse mesh in place of 360, the bulk and shear moduli are 24.2 and 15.2 GPa, and single strains' stiffnesses move by up to 45%.", "Held at r²SCAN0's lattice and not its own, and with its atoms relaxed, r²SCAN gives a bulk modulus of 23.5 GPa and a shear modulus of 13.3 GPa."], "on_the_method": {"caveats": ["With 490 k-points on the coarse mesh in place of 360, the bulk and shear moduli are 24.2 and 15.2 GPa, and single strains' stiffnesses move by up to 45%."]}}, "run_times": {"this_calculation": ["r²SCAN relaxation in a fixed cell for the elastic constants, 7 runs (4 atoms, 4,320 k-points): from 82 s to 2.9 min (both of those: 4 steps) on 16 vCPUs, summing to 14 min.", "r²SCAN0 relaxation in a fixed cell for the elastic constants, 6 runs (4 atoms, 360 k-points): from 4.5 min to 18 min (both of those: 3 steps) on 16 vCPUs, summing to 52 min.", "r²SCAN single point for the elastic constants, 12 runs (4 atoms): from 6 s (360 k-points) to 8 s (490 k-points) on 4 vCPUs (AMD EPYC), summing to 84 s.", "r²SCAN single point for the elastic constants, 6 runs (4 atoms, 4,320 k-points): 17 to 57 s each on 16 vCPUs, summing to 2.8 min.", "r²SCAN0 single point for the elastic constants, 6 runs (4 atoms, 490 k-points): 3.9 to 15 min each on 16 vCPUs, summing to 53 min.", "Together these used 33 vCPU-hours."]}}